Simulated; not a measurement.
{"formula": "SiO2", "space_group": "P4_12_12", "property": "a calculation that gave no result", "of": {"calculation": "a search for hops in a learned potential", "settings": {"ion": "O", "by": "vacancy"}}, "method": {"name": "a search for hops in a learned potential, for the crystal as relaxed in r²SCAN", "program": "UPET 0.3.1, and the DFT code"}, "notes": ["The remaining notes are on the crystal's structure and ground state.", "A real form can lie above another if it is made at high pressure or temperature. DFT can also misrank two forms, as r²SCAN puts rutile above anatase, and hcp Co above bcc.", "The gap in r²SCAN is typically 20 to 30% too narrow, by our tests."], "caution": "The crystal's structure or ground state is in some doubt; see the notes after the results.", "structure": {"cell": {"a": 4.984, "c": 6.926}, "sites": [["Si", "4a", 0.1982, 0.1982, 0], ["O", "8b", 0.1081, 0.7616, 0.4309]], "relaxed_in": "r²SCAN", "starting_structure": "a measured one from the Crystallography Open Database"}, "ground_state": {"method": "r²SCAN", "program": "dft", "energy_above_hull_meV_per_atom": 7, "magnetic_order": "none"}, "notes_on_the_results": {"notes": ["No barrier is given for O by vacancies, since the search in the learned potential failed to reach the saddle of a hop that may decide the barrier, and a second search, in PET-OMat, gave no sound path either. So DFT had no sound path to calculate. The search ran in the learned potential PET-MAD, in a supercell of 48 atoms that repeats every 9.9 Å, with the crystal's lattice held. The vacancy and its saddles were then relaxed again in a cell of 288 atoms (17.1 Å), whose energies are given. The potential has no notion of charge. The vacancy is spread out, with 3 O atoms off their sites in place of 4, whose sites span 7.52 Å. It is 0.01 eV higher when spread out, with 3 O atoms off their sites in place of 4, whose sites span 7.52 Å; and 0.03 eV higher when spread out, with 2 O atoms off their sites in place of 3, whose sites span 4.98 Å. A plain vacancy isn't stable. Energies are counted from the vacancy's lowest form. The vacancy's lowest hops are one from the spread-out vacancy of 7.52 Å to the spread-out vacancy of 4.98 Å, in which 6 atoms move together, by 2.62, 1.18, 1.15, 1.13, 1.06 and 0.84 Å, with its saddle at 0.13 eV in the smaller cell; one from the spread-out vacancy of 4.98 Å to the spread-out vacancy of 4.98 Å, in which 2 atoms move together, by 1.63 and 1.06 Å, at 0.23 eV in the smaller cell; one from the spread-out vacancy of 7.52 Å to the spread-out vacancy of 7.52 Å, in which 5 atoms move together, by 2.30, 1.18, 1.15, 1.14 and 0.81 Å, at 4.94 eV in the smaller cell; one from the spread-out vacancy of 7.52 Å to the spread-out vacancy of 4.98 Å, in which 2 atoms move together, by 2.34 and 1.14 Å, at 4.95 eV in the smaller cell. A saddle that is given only for the smaller cell couldn't be followed into the larger. Of 40 candidate hops, 4 were followed to a saddle. As the potential relaxes them, without DFT, the hops that it followed to a saddle cross the crystal along a, or along a like direction in a separate row at 0.23 eV, which is at best an upper limit. That figure doesn't count as a value. Halfway along, and roughly relaxed by the potential in the smaller cell, one hop whose saddle wasn't reached lies at 0.01 eV. The search broke down there, so that is no result. Every barrier, place, length and energy here, but the perfect crystal's, comes from structures that the learned potential relaxed and DFT didn't. Fixed settings of the search for hops, unless a run says otherwise: BFGS relaxes the defect's forms to 0.015 eV/Å or for 150 steps, whichever comes first. A band starts with 5 to 9 images between its ends, and has springs of 1 eV/Å² and the improved tangent. FIRE moves it to 0.3 eV/Å or for 25 steps, and then, with its top image climbing and looser limits for the others, to 0.04 eV/Å or for 80 steps. A band that passes a resting place is split there. A top image that hasn't settled is then moved on its own, by BFGS. A hop is given up if its ends relax to other places, if over 0.12 eV/Å is left on its top image, or if an atom jumps over 2.2 Å between images. In a larger cell BFGS relaxes each form and saddle to 0.01 eV/Å or for 110 steps, with a saddle kept from moving along its band. Any band still running 120 minutes into the search is stopped, and so is any relaxation at 180 minutes. Within one search, any second potential only recalculates the energies, with no atom moved, and its figures aren't given here.", "In hindsight, the atoms don't move in step in the hop whose moves are 2.30, 1.18, 1.15, 1.14 and 0.81 Å, though they're said to move together. At the top of its path, at least one of them has under a third of the fastest one's pace, for the length of its move.", "The remaining notes are on the crystal's structure and ground state.", "The crystal lies 7 meV per atom above another structure of this formula, a measured one (COD 9005017) in space group P3_221."]}, "run_times": {"this_calculation": ["The learned potential PET-MAD, relaxations and nudged elastic bands for a vacancy's hops (47 atoms, at least 4 paths, minima and saddles relaxed again with 287 atoms): 46 min on 16 vCPUs (AMD EPYC).", "The learned potential PET-OMat, relaxations and nudged elastic bands for a vacancy's hops, unfinished (47 atoms): 45 s on 16 vCPUs (AMD EPYC).", "Together these used 12 vCPU-hours."]}}